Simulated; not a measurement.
{"formula": "Lu2SiO5", "space_group": "P2_1/c", "property": "point defect", "of": {"defect": "N on O's site", "site": ["O", "4e", 0.2884, 0.0599, 0.3023]}, "method": {"name": "HSE06 supercell at one k-point, with the atoms held where r²SCAN left them after a search in PBEsol, and corrected for its size", "program": "VASP 6.6.1, with our DFT code for the band gap and the permittivities, and pydefect 0.10.1 for the correction"}, "notes": ["Each charge's spin was chosen at a k-point that splits degenerate levels, and in PBEsol unless another came close there, so a higher one may be the true one. Only the nearest neighbours are listed, so longer bonds may be left out.", "The remaining notes are on the crystal's structure and ground state.", "A real form can lie above another if it is made at high pressure or temperature. DFT can also misrank two forms, as r²SCAN puts rutile above anatase, and hcp Co above bcc.", "The gap in r²SCAN is typically 20 to 30% too narrow, by our tests."], "caution": "Some of these results are doubtful; see the notes after them.", "structure": {"cell": {"a": 9.044, "b": 6.636, "c": 6.609, "beta": 101.55}, "sites": [["Lu", "4e", 0.0328, 0.1187, 0.2296], ["Lu", "4e", 0.3557, 0.141, 0.0082], ["Si", "4e", 0.2978, 0.5966, 0.0002], ["O", "4e", 0.1081, 0.1216, 0.925], ["O", "4e", 0.1152, 0.6455, 0.9769], ["O", "4e", 0.2884, 0.0599, 0.3023], ["O", "4e", 0.3565, 0.0632, 0.6842], ["O", "4e", 0.3993, 0.704, 0.5031]], "relaxed_in": "r²SCAN", "starting_structure": "a measured one from the Crystallography Open Database"}, "values": {"host_band_gap_eV": 6.35, "stable_charges": [1, 0, -1], "transition_levels": [{"charges": "+1/0", "above_valence_band_eV": 1.25, "below_conduction_band_eV": 5.1}, {"charges": "0/-1", "above_valence_band_eV": 2.22, "below_conduction_band_eV": 4.13}]}, "ground_state": {"method": "r²SCAN", "program": "our DFT code", "energy_above_hull_meV_per_atom": 19, "magnetic_order": "none"}, "notes_on_the_results": {"notes": ["Charges from +1 to −1 were calculated, in a supercell of 128 atoms whose images lie 12.1 Å apart. There, at one mean-value k-point, away from Γ, VASP relaxed 13 defect structures with PBEsol, and then, with r²SCAN, the best at each charge that the defect held. A relaxation stops, often at its first step in the second functional, once it is predicted to gain under 4 meV more in the first or 8 meV in the second, and that gain is counted. One that runs out of steps may have up to 50 meV left. The size correction (after Kumagai and Oba) uses a static permittivity of 10.6 to 12.7 by axis. Of three sites it is on the one that is lowest at a charge of −1, by 0.29 and 0.34 eV in PBEsol. Its other charges were started only there, and on another site its levels may differ. Of the five sites that O has, only three were calculated.", "VASP then ran HSE06 on three of the defect's structures and on the perfect cell, with the atoms held. Those are the states that were stable in r²SCAN or might become so, and the hybrid hasn't tested any other charge. The valence-band top is the perfect cell's highest level, moved by r²SCAN's step from its k-point to the true top, and the gap of 6.3 eV is HSE06's by our DFT code.", "As the Fermi level rises through the gap, the defect's charge goes from +1 to 0, then −1. (+1/0) lies 1.25 eV above the valence-band top and 5.10 eV below the conduction-band bottom. (0/−1) lies 2.22 eV above the valence-band top and 4.13 eV below the conduction-band bottom.", "Counting from the valence-band top, the study from r²SCAN's energies, in the same gap, has (+1/0) at 1.32 eV; (0/−1) at 2.29 eV.", "At a charge of −1, it has 1 Si at 1.67 Å and 3 Lu at 2.16 to 2.30 Å, where O had 1 Si at 1.66 Å and 3 Lu at 2.22 to 2.41 Å. At a charge of 0, with one unpaired electron and 70% of the atoms' spin on one N, it has 1 Si at 1.71 Å and 3 Lu at 2.26 to 2.50 Å, where O had 1 Si at 1.66 Å and 3 Lu at 2.22 to 2.41 Å. At a charge of +1, with two unpaired electrons and 72% of the atoms' spin on one N, it has 1 Si at 1.75 Å and 1 Lu at 2.28 Å, where O had 1 Si at 1.66 Å and 3 Lu at 2.22 to 2.41 Å (of which 2 Lu are now 2.69 Å away), and lies 0.3 Å off the site.", "HSE06 often makes so wide a gap too narrow, by a few tenths of an eV or, in the widest, by over 2 eV, so levels may lie further from one edge or both than is given, and one just inside the true gap may be missed.", "The remaining notes are on the crystal's structure and ground state.", "The crystal lies 19 meV per atom above another structure of this formula, a measured one (COD 2300211) in space group C2/c."], "on_the_method": {"known_error": "Only two deep acceptors' levels were checked, which were 0.06 and 0.13 eV deeper than measured."}}, "run_times": {"this_property": ["Our DFT code, r²SCAN single point (32 atoms, 24 k-points): 24 s on 4 vCPUs (AMD EPYC).", "Our DFT code, HSE06 single point with band energies (32 atoms, 18 k-points, bands at 2 k-points): 2.9 min on 16 vCPUs (AMD EPYC).", "Our DFT code, r²SCAN single point with band energies (32 atoms, 54 k-points, bands at 4 k-points): 13 s on 16 vCPUs (AMD EPYC).", "Our DFT code, r²SCAN DFPT Γ-point phonons, permittivity and Born charges with their ground state (32 atoms, 24 k-points, further k-points of its own for the field's response): 2.2 min on 16 vCPUs (AMD EPYC).", "pydefect, finite-size charge corrections, 14 runs: 2 to 3 s each on 4 vCPUs, summing to 39 s.", "Its runs, timed or not, include those on the perfect crystal, and the semilocal search for the defect's structures."]}}